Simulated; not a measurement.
{"formula": "Mg3Ni3PtO8", "space_group": "R-3m", "property": "magnetic ground state among collinear orders", "method": {"name": "r²SCAN+U (U = 2.4 eV on Ni)", "program": "dft", "known_error": "On oxides and halides with a U in our tests, it told rightly whether a magnet has a net moment or is an antiferromagnet in 158 of 184, missed measured ordered moments by 0.3 μB on average, and gave an order to 10 of 11 that really have none. Its competing phases and elements may have used any of our builds. Put on one zero, their energies agreed within 0.13 meV per atom in nine of ten, but about one magnetic run in fifty ended in another state."}, "notes": ["The moments are spins alone, and a site's is that within a sphere whose radius is about 0.4 of its atom's shortest bond.", "A label such as O1 counts that element's sites, in the structure's order.", "The values with spin–orbit coupling rest on a further run, with no atom moved and the spins started along c. All the others leave it out.", "In our tests on oxides of divalent Mn or Ni, the gap in r²SCAN with a U was mostly too narrow, by up to 1.8 eV."], "caution": "Some of these results are doubtful; see the notes after them.", "structure": {"cell": {"a": 5.987, "c": 14.531}, "sites": [["Mg", "9d", 0.5, 0, 0.5], ["Ni", "9e", 0.5, 0, 0], ["Pt", "3a", 0, 0, 0], ["O", "6c", 0, 0, 0.2484], ["O", "18h", 0.1593, 0.8407, 0.0795]], "relaxed_in": "r²SCAN+U (U = 2.4 eV on Ni)", "starting_structure": "a calculated one from the Alexandria database"}, "values": {"magnetic_order": "antiferromagnetic", "kind_of_order_is_decided_in_this_method": true, "net_moment_μB_per_formula_unit": 0.0, "site_moments_μB": {"Ni": [1.71, -1.71], "O1": [0.12, -0.12], "O2": [0.08, -0.08]}, "with_spin_orbit": {"sizes_of_spin_moments_μB": {"Ni": 1.7}}, "without_it_on_the_same_k_points": {"sizes_of_spin_moments_μB": {"Ni": 1.71}}, "list_of_orders": [{"order": "the ground state's order (spins opposed in none of the Ni–Ni pairs at 2.99 Å, all at 5.14 Å and none at 5.18 Å)", "energy_meV_per_magnetic_atom": -1.9}, {"order": "parallel spins", "energy_meV_per_magnetic_atom": 0}, {"order": "spins opposed in 1/3 of the Ni–Ni pairs at 2.99 Å, 1/3 at 5.14 Å and 2/3 at 5.18 Å", "energy_meV_per_magnetic_atom": 0.5}, {"order": "spins opposed in 2/3 of the Ni–Ni pairs at 2.99 Å, 1/3 at 5.14 Å and 1/3 at 5.18 Å", "energy_meV_per_magnetic_atom": 3.0}]}, "ground_state": {"method": "r²SCAN+U", "program": "dft", "energy_above_hull_meV_per_atom": 24}, "notes_on_the_results": {"notes": ["By their coarse meshes of k-points, the list's energies can be several meV off.", "Spins are parallel out to 2.99 Å, and opposed in all of the Ni–Ni pairs at 5.14 Å and in none at 5.18 Å. The spins form alternating (001) layers, 4.8 Å apart.", "This is the lowest state found from eight collinear starts. The list's distances and energies, per Ni, are from rougher runs with fewer k-points, on the structure relaxed from parallel spins. With the full k-points, and relaxed only where that promised a gain, this state lies 1.9 meV per Ni below parallel spins. Relaxing this order promised next to no gain, so its structure is the one to which the parallel start relaxed. The list leaves out further states, from +3.7 up."]}}